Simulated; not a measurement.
{"formula": "C4H10CdN6OS2", "space_group": "P2/c", "property": "refractive index and optical absorption", "method": {"name": "r²SCAN+rVV10 by independent particles, moved to HSE06's gap, without excitons, local fields, phonons or spin–orbit coupling", "program": "dft", "known_error": "In our tests on three crystals of molecules or rare-gas atoms the refractive index was 6 to 9% too high, partly because their relaxed cells are denser than the measured ones."}, "notes": ["Local fields, which are strong in a molecule or a molecular ion, would lower the index most along its bonds, and can halve the birefringence, though they hardly changed a carbonate's.", "The onsets rest on HSE06's gap, which is too narrow in such crystals, and leave out excitons, which lower a real edge and so take back much of that error, or reverse it. In our two tests, that gap lay 0.3 and 0.4 eV above the measured edge of absorption.", "Coordinates of k are in the reciprocal axes of the conventional cell.", "The remaining notes are on the crystal's structure and ground state.", "In a crystal of molecules, the gap in r²SCAN+rVV10 was typically 35 to 45% narrower than by G₀W₀ in our tests."], "structure": {"cell": {"a": 10.621, "b": 3.855, "c": 15.643, "beta": 123.03}, "sites": [["Cd", "2e", 0, 0.069, 0.25], ["C", "4g", 0.218, 0.2139, 1.001], ["C", "4g", 0.2297, 0.2258, 0.2957], ["O", "2f", 0.5, 0.7413, 0.25], ["N", "4g", 0.2336, 0.0665, 0.0824], ["N", "4g", 0.339, 0.2758, 0.9984], ["N", "4g", 0.3481, 0.3204, 0.3189], ["H", "4g", 0.1405, 0.002, 0.0819], ["H", "4g", 0.3353, -0.0219, 0.1419], ["H", "4g", 0.3271, 0.3989, 0.9374], ["H", "4g", 0.4442, 0.2435, 0.0616], ["H", "4g", 0.4513, 0.4111, 0.7735], ["S", "4g", 0.0411, 0.3338, 0.9003]], "relaxed_in": "r²SCAN+rVV10", "starting_structure": "a measured one from the Crystallography Open Database"}, "values": {"refractive_index_at_long_wavelengths": 1.77, "electronic_permittivity": 3.13, "refractive_index_at_589_nm": 1.81, "refractive_index_at_589_nm_by_polarisation": {"along b": 1.68, "at 3° from c": 1.83, "nearly perpendicular to the bc plane": 1.9}, "birefringence_at_long_wavelengths": 0.202, "birefringence_at_589_nm": 0.217, "abbe_number": 29, "onset_of_direct_absorption_at_1_per_μm_eV": 5.05, "onset_above_band_gap_eV": 0.17, "onset_of_direct_absorption_at_10_per_μm_eV": 5.18, "direct_absorption_at_589_nm_per_μm": 0, "efficiency_of_an_ideal_solar_cell_0.5_μm_thick_by_direct_absorption_percent": 0.0}, "ground_state": {"method": "r²SCAN+rVV10", "program": "dft", "energy_above_hull_meV_per_atom": 152, "magnetic_order": "none"}, "notes_on_the_results": {"notes": ["Every transition is moved up by 0.88 eV, which makes the least direct gap 5.05 eV, as in HSE06. The band gap in HSE06 is 4.88 eV, and without phonons nothing is absorbed between the two.", "The transition across r²SCAN+rVV10's least direct gap, at the zone-boundary point k = (0, 0.5, 0), is weak: its Kane energy 2|p|²/m is 0.75 eV, as a mean over polarisations. The first transition at that point whose mean Kane energy is 1 eV or more lies 0.58 eV higher.", "Some polarisation reaches 1 per μm at 5.05 eV, and at 5.23 eV all of them do, a spread of 0.18 eV. The first polarisation lies nearly perpendicular to the ab plane and the last along b, 90° apart.", "Up to 12 eV, the mean ε₂, smoothed by 0.1 eV, has peaks of 3.1 at 5.6 eV, 4.2 at 6.5 eV and 4.0 at 8.8 eV.", "The remaining notes are on the crystal's structure and ground state.", "Its volume ends 6% smaller than in the measured structure from which it began. The calculation leaves out thermal and zero-point expansion."]}, "run_times": {"this_property": ["HSE06 single point with band energies (48 atoms, 15 k-points, bands at 7 k-points): 29 s on 16 vCPUs (AMD EPYC).", "r²SCAN+rVV10 single point with independent-particle optics (48 atoms, 36 k-points, 218 bands, k·p interpolation between the k-points): 33 s on 16 vCPUs (AMD EPYC).", "r²SCAN+rVV10 single point with independent-particle optics (48 atoms, 36 k-points, 1 k-point for the optics, 76 empty bands): 28 s on 16 vCPUs (AMD EPYC).", "Together these used 24 vCPU-minutes."]}}